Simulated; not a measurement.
{"material": "amorphous SiO₂/largely crystalline HfO₂ with an oxide layer of 50% In and 50% Na", "family": "dipole layers between amorphous silica and largely crystalline hafnia", "design": {"dopant": "Na", "codopant": "In", "share": 50}, "added_cations_1e14_per_cm2": {"In": 3.63, "Na": 3.63}, "method": "Learned potentials made this structure. NEP89 quenched the two films, and PET-MAD relaxed them, and then, with every mass set to 25 u, melted the middle of the stack at 5000 K, held it at 3200 K for 4.5 ps, cooled it to 1400 K in 9 ps and then to 100 K, and relaxed it. r²SCAN at 500 eV (PAW, Γ point, dipole correction) then relaxed it for up to 12 steps, towards 0.12 eV/Å. Atoms tagged 0 stayed where the potentials put them, and those tagged 2 moved as one body. The undoped stacks' and crystalline oxides' values were calculated beforehand in the DFT code, with the same PAW files. A threshold shift is the vacuum step of a blank, which is the same stack with a layer of HfO₂, less this stack's.", "check_against_measurements": "This method missed its check: for six elements, differences between mean shifts were 0.32 V off, where 0.25 was allowed and predicting no change gives 0.44. That supports a large change's direction, and not its size. The other quantities are unchecked. No measured shift was compared for In. No measured shift was compared for Na.", "limits": "There is no silicon channel, gate metal or fixed charge, and the layer was put at the interface by hand. The potentials have no explicit long-range electrostatics. PET-MAD's energies favour large dipoles more than r²SCAN's do, so it probably exaggerates differences between layers. The slab's free faces can set its gap. The melt's height is fixed by an assumed volume for each oxide, which the added thickness mostly repeats.", "note": "This is one small glass. Its step scatters from glass to glass by 0.6 to 1.2 V, depending on the layer, so only the mean of many is a prediction. A state's shares are as the DFT code divides it among the atoms, and another division would give other shares.", "zero_of_the_shifts": "The blank only adds HfO₂ to HfO₂, which should shift nothing, yet its vacuum step lies 0.26 ± 0.05 V from that of the stack with no layer, for an unknown cause. So the zero of these shifts is unsure by about that much, and those from the blank were mostly more negative than the measured ones.", "threshold_shift_of_all_cells_V": {"mean": -0.918, "standard_error": 0.085, "cells": 128, "mean_from_the_stack_with_no_layer": -0.653}, "r2SCAN": {"vacuum_step_hafnia_less_silica_eV": -0.115, "slab_gap_eV": 2.843, "highest_filled_state_shares": {"O": 0.95, "Si": 0.0, "Hf": 0.04, "In": 0.0, "Na": 0.01}, "lowest_empty_state_shares": {"O": 0.55, "Si": 0.02, "Hf": 0.05, "In": 0.31, "Na": 0.06}, "threshold_shift_V": -0.853, "largest_force_left_eV_per_angstrom": 0.118, "dopants": {"In": {"effective_coordination_number": 4.6, "oxygen_bond_angstrom": 2.127, "share_of_its_oxygens_on_Si": 0.23, "share_of_its_oxygens_on_Hf": 0.62}, "Na": {"effective_coordination_number": 4.32, "oxygen_bond_angstrom": 2.398, "share_of_its_oxygens_on_Si": 0.39, "share_of_its_oxygens_on_Hf": 0.56}}, "Si_O_Si_bridges": 46, "oxygens_on_one_Si": 4, "O_O_bonds": 0}, "structure_from_the_learned_potentials": {"cell_angstrom": [10.5, 10.5, 29.0], "elements": "O O O Si O O Si O O Si Si Si O O Si Si O Si O Si O Si Si Si O O Si O Si O O O Si Si O O Si O O Si O O Si O O O O O O O O O O Si O Si Si O O Si O O O O O O O O Si O O O O Hf Hf O O O O O O O O Hf Hf O O Hf O O O Hf O O O O Hf Hf O O O O Hf O Hf O O O Hf O Hf Hf O O O O O Hf Hf Hf O O O Hf Hf O O Hf O Hf O O O Hf O Hf O O O O Hf O Hf O O In O O In O O Na O O Na Na In In Na O", "tags": "0110111100111100010000100000110111010111101111010000110011100111100010102121122122212112121111111122221112222122121112211221221112222211211222111111111111111111", "positions_angstrom": [[9.99, 1.163, 5.523], [6.751, 1.459, 10.871], [3.609, 9.318, 16.297], [6.334, 0.602, 7.313], [10.124, 8.283, 9.514], [7.498, 5.452, 12.796], [8.402, 4.21, 13.291], [2.786, 0.683, 11.83], [8.33, 4.993, 8.016], [7.31, 4.896, 9.28], [0.728, 1.805, 9.272], [4.457, 8.754, 10.01], [8.346, 9.884, 10.78], [2.394, 1.794, 9.407], [10.016, 8.405, 7.904], [2.273, 7.023, 7.133], [2.165, 5.665, 6.235], [7.312, 6.638, 11.729], [5.89, 4.426, 8.6], [10.462, 2.546, 6.312], [2.137, 4.033, 8.305], [7.879, 7.685, 6.09], [3.899, 4.311, 11.838], [8.198, 4.75, 6.399], [9.816, 9.944, 7.403], [5.176, 10.099, 6.761], [4.969, 8.501, 6.983], [7.59, 0.715, 6.295], [6.157, 2.4, 12.012], [6.885, 6.163, 10.224], [8.616, 7.689, 7.528], [5.303, 3.616, 11.369], [9.909, 4.111, 10.739], [9.488, 8.735, 10.932], [2.608, 6.528, 8.658], [8.334, 4.072, 10.263], [9.007, 10.452, 6.078], [9.757, 4.225, 12.358], [2.991, 4.789, 10.623], [6.944, 10.47, 10.276], [5.079, 1.567, 12.966], [3.49, 7.952, 6.539], [4.526, 7.207, 12.586], [10.022, 10.362, 15.316], [0.715, 0.264, 9.914], [7.389, 2.897, 12.972], [8.546, 9.016, 5.326], [0.055, 2.679, 10.438], [6.987, 0.029, 8.678], [0.841, 7.789, 7.183], [8.214, 6.169, 5.556], [1.482, 3.083, 5.952], [3.95, 7.7, 11.139], [3.4, 1.607, 13.014], [6.249, 7.796, 6.245], [5.566, 3.624, 7.201], [2.003, 5.192, 9.432], [4.051, 7.847, 13.96], [3.19, 9.706, 9.685], [2.477, 4.132, 6.72], [10.492, 2.224, 7.895], [8.689, 7.459, 11.613], [1.402, 8.381, 14.89], [5.658, 9.597, 10.711], [4.258, 5.604, 12.711], [5.664, 2.043, 7.513], [4.088, 3.887, 6.572], [4.992, 8.235, 8.572], [2.327, 0.404, 10.293], [6.736, 4.058, 6.152], [0.456, 5.2, 10.045], [9.41, 3.754, 5.969], [3.642, 0.385, 21.66], [8.691, 0.281, 19.59], [2.229, 5.642, 22.145], [0.533, 3.513, 18.171], [10.231, 1.62, 19.672], [8.85, 2.143, 23.624], [8.852, 9.139, 23.626], [5.738, 3.846, 18.93], [1.114, 0.392, 21.859], [6.365, 3.894, 21.86], [0.792, 9.143, 23.671], [5.204, 5.032, 17.238], [10.146, 0.392, 23.252], [10.322, 5.623, 19.447], [3.943, 5.754, 15.835], [2.23, 9.142, 22.145], [6.477, 8.851, 17.002], [8.851, 5.644, 23.627], [1.752, 0.57, 17.519], [9.492, 3.561, 19.412], [7.662, 2.071, 19.951], [8.331, 0.674, 17.679], [8.74, 4.28, 14.843], [5.012, 6.37, 18.826], [3.451, 7.505, 19.511], [6.654, 7.533, 18.636], [8.893, 7.386, 21.667], [3.6, 9.14, 23.618], [8.894, 0.388, 21.668], [0.792, 2.143, 23.672], [1.358, 0.368, 19.386], [7.676, 8.997, 19.968], [1.441, 5.259, 18.164], [6.366, 0.394, 21.859], [3.64, 3.889, 21.662], [1.112, 3.892, 21.857], [4.893, 7.392, 23.246], [7.74, 6.236, 19.854], [7.482, 9.143, 22.152], [2.228, 2.143, 22.144], [10.267, 9.43, 19.468], [6.04, 2.142, 23.673], [5.86, 3.415, 16.36], [8.786, 7.702, 17.836], [4.821, 1.427, 18.725], [4.893, 0.391, 23.245], [10.146, 3.892, 23.251], [3.972, 3.114, 19.506], [6.079, 0.867, 16.538], [1.115, 7.391, 21.858], [6.367, 7.394, 21.861], [6.69, 2.32, 17.899], [4.893, 3.892, 23.246], [6.04, 5.642, 23.674], [3.253, 4.091, 17.931], [2.961, 7.49, 15.741], [6.86, 6.154, 16.914], [7.48, 2.143, 22.151], [3.598, 2.14, 23.615], [3.6, 5.643, 23.616], [0.793, 5.641, 23.671], [10.146, 7.391, 23.251], [2.348, 9.17, 20.019], [9.47, 7.412, 19.694], [3.642, 7.388, 21.66], [5.011, 8.853, 19.099], [2.798, 1.262, 14.457], [8.891, 3.89, 21.668], [7.481, 5.643, 22.153], [6.04, 9.144, 23.673], [4.942, 10.153, 17.53], [2.438, 5.758, 20.013], [0.443, 5.828, 16.53], [1.703, 10.376, 15.621], [6.144, 7.492, 12.464], [8.365, 3.551, 17.82], [10.088, 8.68, 13.951], [8.6, 7.798, 15.042], [2.356, 2.031, 20.061], [9.82, 2.362, 16.452], [0.066, 9.117, 12.056], [3.112, 3.216, 12.767], [3.188, 3.41, 15.561], [6.28, 7.525, 14.989], [8.499, 9.408, 16.534], [8.896, 5.928, 16.253], [6.414, 2.005, 14.798], [2.484, 7.186, 17.749]]}, "structure_after_r2SCAN": {"cell_angstrom": [10.5, 10.5, 29.0], "elements": "O O O Si O O Si O O Si Si Si O O Si Si O Si O Si O Si Si Si O O Si O Si O O O Si Si O O Si O O Si O O Si O O O O O O O O O O Si O Si Si O O Si O O O O O O O O Si O O O O Hf Hf O O O O O O O O Hf Hf O O Hf O O O Hf O O O O Hf Hf O O O O Hf O Hf O O O Hf O Hf Hf O O O O O Hf Hf Hf O O O Hf Hf O O Hf O Hf O O O Hf O Hf O O O O Hf O Hf O O In O O In O O Na O O Na Na In In Na O", "tags": "0110111100111100010000100000110111010111101111010000110011100111100010102121122122212112121111111122221112222122121112211221221112222211211222111111111111111111", "positions_angstrom": [[9.99, 1.163, 5.523], [6.889, 1.464, 10.841], [3.857, 9.294, 16.261], [6.334, 0.602, 7.313], [10.17, 8.29, 9.494], [7.55, 5.449, 12.798], [8.487, 4.215, 13.273], [2.866, 0.732, 11.765], [8.33, 4.993, 8.016], [7.31, 4.896, 9.28], [0.761, 1.82, 9.259], [4.465, 8.779, 10.004], [8.323, 9.767, 10.781], [2.424, 1.774, 9.332], [10.016, 8.405, 7.904], [2.273, 7.023, 7.133], [2.165, 5.665, 6.235], [7.412, 6.617, 11.707], [5.89, 4.426, 8.6], [10.462, 2.546, 6.312], [2.137, 4.033, 8.305], [7.879, 7.685, 6.09], [4.014, 4.335, 11.791], [8.198, 4.75, 6.399], [9.816, 9.944, 7.403], [5.176, 10.099, 6.761], [4.969, 8.501, 6.983], [7.59, 0.715, 6.295], [6.264, 2.418, 11.958], [6.913, 6.165, 10.212], [8.616, 7.689, 7.528], [5.403, 3.618, 11.291], [9.944, 4.143, 10.709], [9.54, 8.691, 10.927], [2.608, 6.528, 8.658], [8.363, 4.079, 10.244], [9.007, 10.452, 6.078], [9.822, 4.266, 12.317], [3.047, 4.79, 10.605], [6.973, 10.459, 10.275], [5.191, 1.564, 12.886], [3.49, 7.952, 6.539], [4.677, 7.236, 12.546], [10.285, 10.297, 15.24], [0.726, 0.297, 9.926], [7.488, 2.909, 12.92], [8.546, 9.016, 5.326], [0.118, 2.725, 10.409], [6.987, 0.029, 8.678], [0.841, 7.789, 7.183], [8.214, 6.169, 5.556], [1.482, 3.083, 5.952], [4.019, 7.709, 11.127], [3.519, 1.626, 12.954], [6.249, 7.796, 6.245], [5.566, 3.624, 7.201], [2.033, 5.194, 9.438], [4.261, 7.888, 13.919], [3.164, 9.678, 9.658], [2.477, 4.132, 6.72], [10.492, 2.224, 7.895], [8.83, 7.348, 11.553], [1.658, 8.325, 14.798], [5.622, 9.684, 10.693], [4.423, 5.628, 12.636], [5.664, 2.043, 7.513], [4.088, 3.887, 6.572], [4.992, 8.235, 8.572], [2.348, 0.409, 10.261], [6.736, 4.058, 6.152], [0.488, 5.237, 10.026], [9.41, 3.754, 5.969], [3.969, 0.329, 21.548], [8.991, 0.25, 19.484], [2.557, 5.586, 22.033], [0.822, 3.455, 18.093], [10.527, 1.579, 19.591], [9.178, 2.087, 23.513], [9.179, 9.083, 23.514], [6.01, 3.826, 18.813], [1.442, 0.336, 21.748], [6.693, 3.837, 21.748], [1.12, 9.087, 23.56], [5.464, 4.999, 17.116], [10.473, 0.335, 23.14], [10.618, 5.586, 19.35], [4.199, 5.741, 15.71], [2.558, 9.086, 22.034], [6.741, 8.82, 16.93], [9.178, 5.587, 23.515], [2.007, 0.568, 17.432], [9.775, 3.523, 19.328], [7.972, 2.049, 19.831], [8.651, 0.66, 17.573], [8.896, 4.239, 14.799], [5.279, 6.33, 18.702], [3.736, 7.451, 19.42], [6.929, 7.481, 18.55], [9.221, 7.33, 21.556], [3.928, 9.083, 23.506], [9.221, 0.331, 21.557], [1.119, 2.087, 23.561], [1.648, 0.329, 19.3], [7.99, 8.946, 19.855], [1.712, 5.199, 18.068], [6.694, 0.338, 21.748], [3.968, 3.833, 21.55], [1.44, 3.836, 21.745], [5.221, 7.336, 23.135], [8.042, 6.192, 19.742], [7.809, 9.087, 22.041], [2.556, 2.087, 22.033], [10.556, 9.393, 19.346], [6.367, 2.086, 23.562], [6.139, 3.383, 16.241], [9.067, 7.645, 17.725], [5.124, 1.414, 18.624], [5.22, 0.335, 23.134], [10.473, 3.835, 23.139], [4.242, 3.118, 19.401], [6.384, 0.811, 16.464], [1.443, 7.335, 21.747], [6.694, 7.337, 21.75], [6.974, 2.312, 17.787], [5.221, 3.835, 23.134], [6.368, 5.585, 23.562], [3.526, 4.048, 17.79], [3.195, 7.461, 15.701], [7.109, 6.126, 16.82], [7.808, 2.087, 22.04], [3.926, 2.084, 23.504], [3.928, 5.587, 23.505], [1.121, 5.585, 23.56], [10.473, 7.335, 23.139], [2.645, 9.122, 19.906], [9.768, 7.386, 19.583], [3.97, 7.331, 21.549], [5.294, 8.8, 19.021], [2.954, 1.261, 14.399], [9.218, 3.834, 21.557], [7.808, 5.586, 22.042], [6.368, 9.088, 23.561], [5.217, 10.131, 17.479], [2.77, 5.662, 19.902], [0.705, 5.754, 16.422], [1.948, 10.318, 15.567], [6.285, 7.554, 12.379], [8.658, 3.577, 17.722], [10.331, 8.607, 13.922], [8.836, 7.727, 14.966], [2.678, 1.978, 19.949], [10.135, 2.316, 16.401], [0.137, 9.106, 12.008], [3.249, 3.241, 12.733], [3.398, 3.394, 15.501], [6.526, 7.494, 14.918], [8.732, 9.374, 16.446], [9.142, 5.852, 16.235], [6.602, 1.905, 14.708], [2.715, 7.144, 17.678]]}, "run_times": ["melt and quench of 2 cells with the learned potential PET-MAD, 64 runs (160 atoms): 1,886 to 6,805 s each on 4 vCPUs (AMD EPYC, Intel Xeon).", "r²SCAN relaxation, 128 runs (160 atoms): 115 to 591 s each on 16 vCPUs (AMD EPYC, Intel Xeon).", "HSE06 single point, 4 runs (160 atoms): 429 to 851 s each on 16 vCPUs (AMD EPYC, Intel Xeon)."]}